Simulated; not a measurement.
{"formula": "AgZn", "space_group": "Cmmm", "property": "electric field gradients and quadrupole couplings", "method": {"name": "r²SCAN", "program": "dft", "known_error": "In our tests on 74 crystals, 83 quadrupole couplings of various elements lay typically 10% from the measured ones, and within 25% four times in five, though small ones can be far off."}, "notes": ["The gradients are for atoms at rest. Vzz is the tensor's principal value of largest size. A coupling is the size of eQVzz/h, for the isotope's tabulated quadrupole moment Q (Stone, IAEA, INDC(NDS)-0833, 2021)."], "caution": "Some of these results are doubtful; see the notes after them.", "structure": {"cell": {"a": 6.077, "b": 6.902, "c": 2.959}, "sites": [["Ag", "4i", 0, 0.2219, 0], ["Zn", "4h", 0.2806, 0, 0.5]], "relaxed_in": "r²SCAN", "starting_structure": "a calculated one from the Alexandria database"}, "values": {"sites": {"Ag": {"Vzz_1e21_V_per_m2": -0.99, "asymmetry": 0.16}, "Zn": {"Vzz_1e21_V_per_m2": -0.62, "asymmetry": 0.11, "Vzz_axis": "along a (towards a neighbouring Zn)", "isotope": "67Zn", "quadrupole_coupling_size_MHz": 1.84, "highest_NQR_line_MHz": 0.55}}}, "ground_state": {"method": "r²SCAN", "program": "dft", "energy_above_hull_meV_per_atom": 15, "magnetic_order": "none"}, "notes_on_the_results": {"notes": ["At Zn, a coarser mesh of k-points changes the gradient by 7%.", "At Ag, a coarser mesh of k-points may change the gradient by up to a quarter, or by 0.04 × 10²¹ V/m² where it is small.", "The remaining notes are on the crystal's structure and ground state.", "Another structure of this formula, one from the Materials Project in space group Pm, lies 6 meV per atom below the crystal."]}, "run_times": {"this_property": ["r²SCAN single point with electric field gradients, 2 runs (4 atoms): 14 s (6,300 k-points) and 22 s (16,128 k-points) on 16 vCPUs (AMD EPYC)."]}}